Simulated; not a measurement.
{"formula": "Pd5Zn", "space_group": "Cmmm", "property": "magnetic moments under pressure", "method": {"name": "r²SCAN, from cells of slightly less and more volume with the shape and atoms relaxed, at 0 K", "program": "dft", "known_error": "In our tests of r²SCAN on three strongly magnetic metals, the net moment's fall with pressure was within 12% of the measured one in two of them, but three times too small in YFe₂, and in 29 crystals whose d ln m/d ln V was 1 or more, another meta-GGA found no magnetic order in half, and typically differed by a factor of two in the rest."}, "caution": "The crystal's structure or ground state is in some doubt; see the notes after the results.", "structure": {"cell": {"a": 3.833, "b": 11.672, "c": 3.923}, "sites": [["Pd", "2a", 0, 0, 0], ["Pd", "4i", 0, 0.3353, 0], ["Pd", "4j", 0, 0.1634, 0.5], ["Zn", "2c", 0.5, 0, 0.5]], "relaxed_in": "r²SCAN", "starting_structure": "a calculated one from the Open Quantum Materials Database"}, "values": {"log_moment_slope_with_log_volume": 7.06, "hydrostatic_bulk_modulus_GPa": 176}, "ground_state": {"method": "r²SCAN", "program": "dft", "energy_above_hull_meV_per_atom": 4, "magnetic_order": "ferromagnetic", "kind_of_order_is_decided_in_this_method": false}, "notes_on_the_results": {"notes": ["With 2% less and more volume (steps of 0.02 in ln V), and the shape and atoms relaxed, in the same magnetic order, the pressure changes by +3.71 and −3.33 GPa, which is a bulk modulus of 176 GPa. Each 1% of volume changes a by 0.33%, b by 0.33% and c by 0.34%.", "The integral of the spin density's size, which is 0.07 μB per atom, changes by −14.23% when squeezed and by +14.00% when stretched, so d ln m/d ln V is 7.06. The net moment changes by −0.051 and +0.049 μB per formula unit.", "The remaining notes are on the crystal's structure and ground state.", "Learned potentials relaxed some other structures of this formula and put them higher, and DFT didn't calculate them, so one may still be lower.", "The magnetic order is undecided, since the lowest states are too close to rank with confidence. DFT often gives a metal weak moments that the real one lacks, so this one's may not be real."]}, "run_times": {"this_property": ["r²SCAN relaxation in a fixed cell, 8 runs (6 atoms, 972 k-points, spin-polarised): from 10 s (2 steps) to 27 s (3 steps) on 16 vCPUs (AMD EPYC), summing to 2.4 min."]}}